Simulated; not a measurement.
{"formula": "LiTlScBr5", "space_group": "C2/c", "property": "relaxed structure and formation energy", "method": {"name": "r²SCAN+rVV10", "program": "our DFT code"}, "notes": ["A learned potential took the relaxation's first steps, and DFT finished it. No distortion of lower symmetry was looked for, except any that an order of spins or orbitals brings, so the crystal may be unstable against one.", "The values with spin–orbit coupling rest on a further run, with no atom moved. All the others leave it out. In our tests on six compounds, our DFT code and VASP differed by 0.01 eV per atom on average in the coupling's effect on the formation energy.", "The hull is built from a list of measured and predicted phases of these elements, in the same method. Most of those were relaxed by a learned potential and then loosely by DFT, which in a few left the potential's cell as it was.", "In our tests the cohesive energies of 22 transition metals missed by 0.4 eV per atom on average, and a compound carries its elements' errors in proportion.", "Without spin–orbit coupling, which lowers free atoms of Tl, Pb, Bi and Po, the cohesive energy is too high.", "A label such as Br1 counts that element's sites, in the structure's order.", "The formation energy is relative to bcc Li, hcp Tl, hcp Sc (ferromagnetic in r²SCAN+rVV10, unlike the real metal; the moments lower that metal by about 40 meV per Sc atom) and solid Br₂.", "Our list of phases has no other structure of this formula, so none was compared.", "The gap of a halide in r²SCAN+rVV10 is typically 25 to 35% too narrow, by our tests."], "values": {"formation_energy_eV_per_atom": -1.616, "energy_above_hull_meV_per_atom": 43, "cohesive_energy_eV_per_atom": 3.57, "band_gap_eV": 2.91, "gap_is_direct": true, "least_direct_gap_eV": 2.91, "density_g_per_cm3": 4.49, "volume_Å3_per_atom": 30.29, "magnetic_order": "none", "formation_energy_with_spin_orbit_eV_per_atom": -1.591, "band_gap_with_spin_orbit_eV": 2.88, "least_direct_gap_with_spin_orbit_eV": 2.88, "dimensions_of_bonding": 3, "is_polar": false, "nearest_neighbours_Å": {"Li–Br": 2.47, "Sc–Br": 2.63, "Tl–Br": 3.24}, "neighbours": {"Li": "4 Br (2 at 2.47 and 2 at 2.55 Å) [LiBr₄ tetrahedron, angles 99 to 119°]", "Tl": "9 Br (5 at 3.24 to 3.34 and 4 at 3.84 to 3.93 Å)", "Sc": "6 Br (2 at 2.63, 2 at 2.65 and 2 at 2.66 Å) [ScBr₆ octahedron, angles 85 to 95°]", "Br1": "2 Sc at 2.65 Å (136° apart) and 1 Tl at 3.34 Å", "Br2": "1 Li at 2.47 Å, 1 Sc at 2.63 Å and 2 Tl at 3.24 and 3.84 Å", "Br3": "1 Li at 2.55 Å, 1 Sc at 2.66 Å and 1 Tl at 3.33 Å"}, "shortest_distances_of_other_pairs_Å": {"Li–Tl": 3.91}, "lowest_mixture_of_other_formulas": [{"formula": "Tl3ScBr6", "space_group": "P4_2/m", "share_of_atoms": 0.417, "formation_energy_eV_per_atom": -1.377, "structure_is_by_analogy": true}, {"formula": "ScBr3", "space_group": "R-3", "share_of_atoms": 0.333, "formation_energy_eV_per_atom": -1.954, "structure_is_by_analogy": true}, {"formula": "LiBr", "space_group": "Fm-3m", "share_of_atoms": 0.25, "formation_energy_eV_per_atom": -1.736, "structure_is_from": "the Materials Project"}], "energy_above_that_mixture_meV_per_atom": 43}, "structure": {"cell": {"a": 8.677, "b": 12.059, "c": 9.827, "beta": 109.5}, "sites": [["Li", "4e", 0, 0.3163, 0.25], ["Tl", "4e", 0, 0.6407, 0.25], ["Sc", "4a", 0, 0, 0], ["Br", "4e", 0, 0.9176, 0.25], ["Br", "8f", 0.1146, 0.1952, 0.1051], ["Br", "8f", 0.1962, 0.43, 0.4537]], "relaxed_in": "r²SCAN+rVV10", "before_relaxation": {"source": "a calculated one from the Alexandria database", "space_group": "C2/c", "cell": {"a": 9.047, "b": 12.388, "c": 10.19, "beta": 112.62}, "sites": [["Li", "4e", 0, 0.3084, 0.25], ["Tl", "4e", 0, 0.6511, 0.25], ["Sc", "4a", 0, 0, 0], ["Br", "4e", 0, 0.9284, 0.25], ["Br", "8f", 0.1054, 0.1958, 0.0987], ["Br", "8f", 0.1989, 0.4361, 0.433]]}}, "notes_on_the_results": {"notes": ["Through its 4 Br, Li shares edges with 3 Tl, and corners with 2 Tl and 4 Sc. Through its 9 Br, Tl shares edges with 3 Li, 4 Tl and 4 Sc, and corners with 2 Li and 2 Sc. Through its 6 Br, Sc shares edges with 4 Tl, and corners with 4 Li, 2 Tl and 2 Sc (Sc–Br–Sc 136°).", "No moments survive from a start with parallel spins.", "The band gap is direct, at Γ."], "on_the_method": {"known_error": "On compounds with a large volume per atom in our tests, it missed measured formation enthalpies by 0.06 eV per atom and volumes by 1.7% on average. Its competing phases and elements may have used any of our builds. Put on one zero, their energies agreed within 0.13 meV per atom in nine of ten, but about one magnetic run in fifty ended in another state."}}, "run_times": {"relaxation_and_ground_state": ["The learned potential PET-MAD, first guess at the structure, which DFT may not use (16 atoms): 10 s on 4 vCPUs (Intel Xeon).", "Our DFT code, r²SCAN+rVV10 single point (16 atoms, 3×3×3 k-mesh, spin-polarised): 13 s on 16 vCPUs (Intel Xeon).", "Our DFT code, r²SCAN+rVV10 single point (16 atoms, 16 k-points): 12 s on 4 vCPUs (Intel Xeon).", "Our DFT code, r²SCAN+rVV10 relaxation, 2 runs (16 atoms): 12 s (3×3×3 k-mesh, 7 steps) and 25 s (96 k-points, 2 steps) on 16 vCPUs (Intel Xeon).", "Our DFT code, r²SCAN+rVV10 single point with band energies (16 atoms, 3×3×3 k-mesh, bands at 55 k-points): 13 s on 16 vCPUs (Intel Xeon).", "Our DFT code, r²SCAN+rVV10 single point with band energies (16 atoms, 3×3×3 k-mesh, bands at 5 k-points): 13 s on 4 vCPUs (Intel Xeon).", "Our DFT code, r²SCAN+rVV10+SOC single point with band energies (16 atoms, 16 k-points, bands at 12 k-points): 13 s on 16 vCPUs (Intel Xeon).", "Together these used 23 vCPU-minutes."]}}